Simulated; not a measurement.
{"formula": "La13Zn2", "space_group": "P-1", "property": "orbital make-up of the electronic states", "method": {"name": "r²SCAN, with Löwdin's projections of the states", "program": "our DFT code", "known_error": "In our tests on 61 crystals, our DFT code and VASP agreed within 0.05 eV on a centre and 1 point on a share nine times in ten, but another choice of orbitals often changes a share by 10 to 60% of itself, and typically moves a centre by 0.1 eV, or by 0.3 for an early metal's d and 0.7 for a metal's p."}, "notes": ["Our DFT code projects the states on free atoms' orbitals, made orthogonal by Löwdin's method, and our own script averages over energy, so counts and shares are approximate.", "A shell's centre is the mean energy of the middle 80% of its filled states, over all its element's atoms, and its marks are the means around their 10% and 90% points. Its count includes its share of the bonds, so a formally empty shell has one too.", "In our tests against measurement (in arXiv:1505.05245 and arXiv:2007.11150), r²SCAN put the d states of Zn and Cd 1.6 to 3.2 eV too high.", "Energies are from the Fermi level, and states are counted down to −12 eV, or −17 for La 5d and Zn 3d. A shell may have gaps between its marks, so its centre is a mean and needn't be a level. Weight in a distant band can pull a mark far out, and the centre too.", "Densities of states are of both spins, and are converged to about 5%, except beside narrow peaks and in dips. Those at the Fermi level are averaged over about 0.1 eV, so beside a steep edge they take in its tail.", "The rest of the states lies in shells that aren't named, such as most elements' outer s, or in no orbital, as between the atoms. Most metals' empty p shells aren't projected on, so their neighbours' counts and shares take in part of that weight.", "The d shell of La is wide enough to take in part of the neighbours' states, so its weight in the filled states and at the Fermi level can be too high.", "The f shell of La is empty in the free atom, so its count is mixed in from other states, and its weight in the filled states and at the Fermi level depends much on the projection."], "caution": "The crystal's structure or ground state is in some doubt; see the notes after the results.", "values": {"filled_shells": {"La 5d": {"electrons_per_atom": 2.3, "centre_eV": -0.97, "lower_mark_eV": -2.1, "upper_mark_eV": -0.2}, "La 4f": {"electrons_per_atom": 0.1, "centre_eV": -0.63, "lower_mark_eV": -1.6, "upper_mark_eV": -0.1}, "Zn 3d": {"electrons_per_atom": 9.9, "centre_eV": -7.13, "lower_mark_eV": -7.2, "upper_mark_eV": -7.1}}, "states_at_the_fermi_level_per_eV_per_atom": 1.17, "mean_states_per_eV_per_atom_in_ranges_from_the_fermi_level": {"−1.5 to 0 eV": 1.34, "−0.3 to 0 eV": 1.25, "0 to 0.3 eV": 1.18, "0 to 1.5 eV": 1.64}, "shares_at_the_fermi_level_percent": {"La 5d": 77, "La 4f": 9, "the rest": 13}, "states_at_the_fermi_level_per_eV_per_atom_of_its_element": {"La 5d": 1.05, "La 4f": 0.12, "Zn 3d": 0.013}}, "structure": {"cell": {"a": 6.684, "b": 8.783, "c": 9.796, "alpha": 68.96, "beta": 77.51, "gamma": 81.58}, "sites": [["La", "1a", 0, 0, 0], ["La", "2i", 0.049, 0.4273, 0.6953], ["La", "2i", 0.208, 0.172, 0.2413], ["La", "2i", 0.2499, 0.5961, 0.9469], ["La", "2i", 0.2707, 0.9829, 0.6432], ["La", "2i", 0.4724, 0.3611, 0.4221], ["La", "2i", 0.4695, 0.7876, 0.161], ["Zn", "2i", 0.1184, 0.7905, 0.451]], "relaxed_in": "r²SCAN", "starting_structure": "a calculated one from the Alexandria database"}, "ground_state": {"method": "r²SCAN", "program": "our DFT code", "energy_above_hull_meV_per_atom": 19, "magnetic_order": "antiferromagnetic"}, "notes_on_the_results": {"notes": ["Within 1.5 eV of the Fermi level the density of states, per eV and atom and averaged over about 0.1 eV, is highest (2.66) at the upper end of that range. Within 1.5 eV of the Fermi level it is lowest (1.15) at +0.10 eV.", "The remaining notes are on the crystal's structure and ground state.", "Only some starts reach its moments, and DFT often gives such a metal moments that the real one lacks, so this one's may not be real."]}, "run_times": {"this_property": ["Our DFT code, r²SCAN single point with density of states, 2 runs (15 atoms, 640-point k-mesh for the density of states, spin-polarised): 28 min (120 k-points) and 64 min (336 k-points) on 32 vCPUs (Intel Xeon).", "Our DFT code, r²SCAN single point with density of states (15 atoms, 336 k-points, 640-point k-mesh for the density of states, spin-polarised): 2.4 h on 16 vCPUs (AMD EPYC).", "Our DFT code, r²SCAN single point with density of states, with its SCF unconverged (15 atoms, 336 k-points, 640-point k-mesh for the density of states, spin-polarised): 2.2 h on 16 vCPUs (AMD EPYC).", "Together these used 122 vCPU-hours."]}}